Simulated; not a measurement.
{"formula": "BaSiN2", "space_group": "Cmce", "property": "surface energy and band edges", "of": {"face": "(0 4 1)", "termination": "Ba, with N at 0.63 Å and SiN at 1.47 Å beneath it as cut"}, "method": {"name": "r²SCAN on a slab, with HSE06 for the band edges that are marked so", "program": "dft", "known_error": "In our tests on ten faces, ionisation energies were on average 0.4 eV off in HSE06 and 0.8 in r²SCAN, and up to 1.1 and 1.7 too low (MgO), and seven faces' affinities 0.3 and 0.4 eV off on average, and up to 0.9 and 1.2; the surface energy is untested."}, "notes": ["The band edges are the crystal's own, and leave out the face's states in the gap.", "The cut isn't flat, but goes round some atoms.", "The cut breaks 24.2 Ba–N (2.80 to 3.40 Å) and 2.2 Si–N (1.78 Å) bonds per nm², for the two new faces together.", "The slab is bare and stoichiometric. A learned potential (PET-OMat) chose its cut and starting positions, from which r²SCAN relaxed it, with its middle held. A reconstruction may have been missed.", "The remaining notes are on the crystal's structure and ground state.", "The gap in r²SCAN is typically 20 to 30% too narrow, by our tests."], "caution": "Some of these results are doubtful; see the notes after them.", "structure": {"cell": {"a": 5.612, "b": 11.447, "c": 7.594}, "sites": [["Ba", "8f", 0, 0.1639, 0.0639], ["Si", "8f", 0, 0.0487, 0.6402], ["N", "8e", 0.25, 0.4045, 0.25], ["N", "8f", 0, 0.1012, 0.4201]], "relaxed_in": "r²SCAN", "starting_structure": "a measured one from the Crystallography Open Database", "slab": {"atoms": 96, "thickness_A": 16.1, "surface_cell": {"a": 5.61, "b": 16.47, "gamma": 80.2}}}, "values": {"surface_energy_J_per_m2": 0.9, "ionisation_energy_eV": 2.38, "electron_affinity_eV": -1.03, "ionisation_energy_hse06_eV": 2.83, "electron_affinity_hse06_eV": -1.29, "gap_at_face_eV": 1.51, "empty_surface_states_below_conduction_bottom_eV": 1.91, "tensile_surface_stress_averaged_over_directions_N_per_m": 0.2, "outer_atoms_move_out_from_slab_middle_A": {"Ba": -0.17}}, "ground_state": {"method": "r²SCAN", "program": "dft", "energy_above_hull_meV_per_atom": 0, "magnetic_order": "none"}, "notes_on_the_results": {"notes": ["The lowest of the face's empty states lies only 0.87 eV under the vacuum level, and so may reach well outside the face."]}, "run_times": {"this_property": ["The learned potential PET-OMat, first guess at the structure, which DFT may not use (16 atoms): 9 s on 4 vCPUs (AMD EPYC).", "The learned potential PET-OMat, screening and relaxations of candidate slabs, 3 runs (at most 128 atoms): from 2.6 min (1 face) to 9.2 min (13 faces) on 16 vCPUs, summing to 15 min.", "r²SCAN relaxation in a fixed cell (32 atoms, 9 k-points, cell with vacuum, 6 steps): 38 s on 4 vCPUs (Intel Xeon Platinum 8488C).", "r²SCAN relaxation in a fixed cell, 5 runs (cell with vacuum): from 18 s (48 atoms, 9 k-points, 5 steps) to 43 s (96 atoms, 3 k-points, 8 steps) on 16 vCPUs (AMD EPYC), summing to 2.5 min.", "r²SCAN single point, 5 runs: from 20 s (16 atoms, 60 k-points) to 50 s (16 atoms, 96 k-points) on 4 vCPUs, summing to 3.3 min.", "r²SCAN single point, 7 runs (cell with vacuum): from 10 s (48 atoms, 9 k-points) to 48 s (96 atoms, 8 k-points) on 16 vCPUs (AMD EPYC), summing to 2.9 min.", "r²SCAN single point with band energies, 3 runs (cell with vacuum): from 35 s (48 atoms, 12 k-points, bands at 22 k-points) to 2.0 min (96 atoms, 8 k-points, bands at 18 k-points) on 16 vCPUs (AMD EPYC), summing to 3.8 min.", "r²SCAN single point with band energies, 2 runs (16 atoms, bands at 1 k-point): 18 s (36 k-points) and 19 s (32 k-points) on 4 vCPUs (Intel Xeon).", "HSE06 single point with band energies (16 atoms, 32 k-points, bands at 4 k-points): 11 s on 16 vCPUs (AMD EPYC).", "HSE06 single point, 3 runs (cell with vacuum): from 3.2 min (32 atoms, 6 k-points) to 44 min (64 atoms, 3 k-points) on 16 vCPUs (AMD EPYC), summing to 66 min.", "Together these used 24 vCPU-hours.", "These runs were for 3 cuts of its faces together."]}}